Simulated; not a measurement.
{"material": "amorphous In₅₉Sn₄₁ oxide", "family": "amorphous oxide semiconductors", "design": {"base": "Sn", "second": "In", "second_percent": 59, "third": null, "third_percent": 0, "fourth": null, "fourth_percent": 0}, "nominal_atomic_percent": {"In": 21.81, "O": 63.03, "Sn": 15.16}, "method": "The learned potential PET-MAD-S 1.6 cooled 6 melts of about 100 atoms (starting temperature 3400 to 4000 K) at 79 to 250 K/ps, with its pressure corrected to DFT's, to 45% of their starting temperature, and then to 300 K in a few ps. r²SCAN+rVV10 then relaxed each glass's atoms and volume at 0 K. Springs kept the hot anions from pairing. So fast a quench leaves more disorder than a real glass has, and the composition may really crystallise or unmix. VASP then calculated the cells in r²SCAN+rVV10 at one k-point, without spin. A cell counts as relaxed if no force is over 0.15 eV/Å. A learned potential proposes how the ions follow a strain or a field, and directions in which it slides are pinned. That can leave one cell's modulus a fifth too high. The moduli are Voigt's averages, an upper bound. Neighbours are counted within 1.32 times the cation's usual distance to its three nearest anions, and their means are over the cations. The mean bond length averages each kind of bond's median. The formation energy is from the elements' crystals and molecules, whose runs had their own cutoff and k-meshes, with no correction. The electrons' responses are plain r²SCAN's. ε∞ is from our DFT code, by perturbation theory on a 3×3×3 mesh, with the cells as VASP had relaxed them. The ions' part of κ is VASP's, with Born charges from a finite field at one k-point. The spectrum is VASP's, of independent electrons on a 3×3×3 mesh, with the empty bands raised by HSE06's shift. Tauc's line is fitted where α is 30,000 to 200,000 per cm, and no gap is given where it ends well below the cells' lowest transitions. The index is at 633 nm, from our DFT code's ε∞, with that spectrum's dispersion.", "check_against_measurements": {"summary": "Against measurements on dense films and bulk glasses of oxides and oxynitrides, this method's mean error, and its root-mean-square error in a change, were: density 1% low and 5% (45 cases); Young's modulus 18% low and 21% (29 cases); index 1% high and 3% (34 cases); dielectric constant κ 3% low and 37% (76 cases); Tauc gap 13% low and 23% (31 cases, and 1 with no value). Over amorphous materials of all sorts, they were 1% high and 2% for 50 bond lengths, and 1% high and 13% for 53 coordination numbers. No formation energy or thermal conductivity was compared. Those cases had ε∞ from VASP's finite field at one k-point, so the index and κ with our DFT code's ε∞ haven't been compared with measurements.", "properties": {"density": {"bar": "met", "least_change_taken_as_resolved": "12%"}, "Young's modulus": {"bar": "missed, with an error in a change of 21% (23% among films), against a bar of 11% and 64% for predicting no change", "least_change_taken_as_resolved": "26%"}, "refractive index": {"bar": "missed, with an error in a change of 4.1% among films, against a bar of 3.5% and 19% for predicting no change", "least_change_taken_as_resolved": "7%"}, "dielectric constant κ": {"bar": "missed, with an error in a change of 37% (45% among films), against a bar of 15% and 90% for predicting no change", "least_change_taken_as_resolved": "57%"}, "mean bond length": {"bar": "missed, with an error in a change of 2.7% among films, against a bar of 2% and 22% for predicting no change", "least_change_taken_as_resolved": "4%"}, "mean coordination number": {"bar": "missed, with an error in a change of 13% (15% among films), against a bar of 10% and 69% for predicting no change", "least_change_taken_as_resolved": "17%"}}}, "density_g_per_cm3": {"mean": 6.749, "standard_error": 0.022, "cells": 6}, "youngs_modulus_gpa": {"mean": 116.704, "standard_error": 4.052, "cells": 6}, "refractive_index": {"mean": 2.168, "standard_error": 0.008, "cells": 4}, "static_dielectric_constant": {"mean": 16.247, "standard_error": 0.446, "cells": 4}, "mean_coordination": {"mean": 5.803, "standard_error": 0.029, "cells": 6}, "mean_bond_length_angstrom": {"mean": 2.129, "standard_error": 0.005, "cells": 6}, "formation_energy_ev_per_atom": {"mean": -1.771, "standard_error": 0.006, "cells": 6}, "reuss_lower_bound_on_youngs_modulus_gpa": 106.794, "neighbours": {"In": {"O": {"number": 5.856, "median_distance_angstrom": 2.173}}, "O": {"In": {"number": 2.034, "median_distance_angstrom": 2.173}, "Sn": {"number": 1.371, "median_distance_angstrom": 2.063}}, "Sn": {"O": {"number": 5.725, "median_distance_angstrom": 2.063}}}, "notes_on_the_results": {"remarks": ["3 of the 6 melts showed Bragg peaks at first, and ended amorphous only when cooled again, faster.", "HSE06's highest filled and lowest empty levels at Γ, which may be a defect's, lie 2.04, 2.03, 2.11, 2.36 eV apart in the cells. It puts the six levels on each side of the gap 1.09 eV further apart, on average, than r²SCAN does.", "No Tauc gap is given, since the fitted line ends below the cells' lowest transitions.", "The cells' own indices are 2.173, 2.189, 2.156, 2.153, and those cells' mean density is 6.734 g/cm³."]}, "run_times": ["r²SCAN response to a field in our DFT code, 4 runs (100 to 103 atoms): 28 to 44 s each on one H100."]}